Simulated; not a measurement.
{"formula": "Pd2ZnIn", "space_group": "P4/mmm", "property": "relaxed structure and formation energy", "method": {"name": "r²SCAN", "program": "dft", "known_error": "On alloys and other crystals with few anions or none in our tests, it missed measured formation enthalpies by 0.05 eV per atom and volumes by 1.5% on average. Its competing phases and elements may have used any of our builds. Put on one zero, their energies agreed within 0.13 meV per atom in nine of ten, but about one magnetic run in fifty ended in another state."}, "notes": ["A learned potential took the relaxation's first steps, and DFT finished it. No distortion of lower symmetry was looked for, except any that an order of spins or orbitals brings, so the crystal may be unstable against one.", "The hull is built from a list of measured and predicted phases of these elements, in the same method. Most of those were relaxed by a learned potential and then loosely by DFT, which in a few left the potential's cell as it was.", "In our tests the cohesive energies of 22 transition metals missed by 0.4 eV per atom on average, and a compound carries its elements' errors in proportion.", "The states at the Fermi level are averaged over about 0.1 eV.", "The formation energy is relative to fcc Pd (ferromagnetic in r²SCAN, unlike the real metal; the moments lower that metal by about 10 meV per Pd atom), hcp Zn and tetragonal In."], "caution": "Some of these results are doubtful; see the notes after them.", "values": {"formation_energy_eV_per_atom": -0.554, "energy_above_hull_meV_per_atom": 30, "cohesive_energy_eV_per_atom": 3.57, "band_gap_eV": 0.0, "states_at_fermi_level_per_eV_per_atom": 0.38, "unenhanced_sommerfeld_coefficient_mJ_per_K2_per_mol_of_atoms": 0.9, "density_g_per_cm3": 10.41, "volume_Å3_per_atom": 15.68, "magnetic_order": "none", "dimensions_of_bonding": 3, "is_polar": false, "nearest_neighbours_Å": {"Pd–Zn": 2.65, "Pd–In": 2.83}, "neighbours": {"Pd": "4 Zn at 2.65 Å, 4 In at 2.83 Å and 5 Pd (1 at 3.04 and 4 at 3.06 Å)", "Zn": "8 Pd at 2.65 Å and 4 Zn at 3.06 Å", "In": "8 Pd at 2.83 Å and 4 In at 3.06 Å"}, "shortest_distances_of_other_pairs_Å": {"Zn–In": 3.34}, "lowest_mixture_of_other_formulas": [{"formula": "PdZn", "space_group": "P4/mmm", "share_of_atoms": 0.5, "formation_energy_eV_per_atom": -0.596, "structure_is_from": "the Materials Project"}, {"formula": "Pd13In9", "space_group": "P-3m1", "share_of_atoms": 0.262, "formation_energy_eV_per_atom": -0.588, "structure_is_by_analogy": true}, {"formula": "Pd2In3", "space_group": "P-3m1", "share_of_atoms": 0.238, "formation_energy_eV_per_atom": -0.556, "structure_is_from": "the Materials Project"}], "energy_above_that_mixture_meV_per_atom": 30}, "structure": {"cell": {"a": 3.065, "c": 6.676}, "sites": [["Pd", "2g", 0, 0, 0.2274], ["Zn", "1c", 0.5, 0.5, 0], ["In", "1d", 0.5, 0.5, 0.5]], "relaxed_in": "r²SCAN", "before_relaxation": {"source": "a calculated one from the Alexandria database", "space_group": "P4/mmm", "cell": {"a": 3.139, "c": 6.572}, "sites": [["Pd", "2g", 0, 0, 0.23], ["Zn", "1c", 0.5, 0.5, 0], ["In", "1d", 0.5, 0.5, 0.5]]}}, "notes_on_the_results": {"notes": ["Another structure of this formula, one from the Materials Project in space group Fm-3m, lies 3 meV per atom below the crystal, which counts as a tie, and has nearly the same volume.", "No lower state came from starting with parallel spins."]}, "run_times": {"relaxation_and_ground_state": ["The learned potential PET-MAD, first guess at the structure, which DFT may not use (4 atoms): 14 s on 4 vCPUs (AMD EPYC).", "r²SCAN single point, 4 runs (4 atoms): from 5 s (486 k-points, light settings) to 8 s (486 k-points, spin-polarised, light settings) on 4 vCPUs, summing to 28 s.", "r²SCAN relaxation (4 atoms, 576 k-points, 6 steps): 14 s on 4 vCPUs (Intel Xeon).", "r²SCAN relaxation (4 atoms, 3,388 k-points, 9 steps): 10 s on 16 vCPUs (AMD EPYC).", "r²SCAN single point with band energies (4 atoms, 648 k-points, bands at 306 k-points): 10 s on 4 vCPUs (AMD EPYC).", "Together these used 7.1 vCPU-minutes."]}}